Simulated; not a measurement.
{"formula": "Ba4Ge3S9Cl2", "space_group": "P6_3", "property": "relaxed structure and ground state", "method": {"name": "MS2", "program": "VASP 6.6.1", "in_general": "The crystal is relaxed with density functional theory in VASP, a plane-wave PAW code, using MS2, a meta-GGA functional, with spin. DFT starts from a learned potential's guess (PET-MAD or PET-OMat) where that lies near the starting structure, and from the starting structure too where the guess goes far. A few collinear magnetic orders are tried wherever a moment survives, and the relaxation keeps the starting symmetry unless such an order lowers it. All this is at 0 K, for perfectly ordered crystals, without zero-point energy, spin–orbit coupling, a Hubbard U or long-range dispersion forces. VASP gives the energies, forces and stresses, and our own optimiser moves the atoms and the cell, with the stress corrected for the finite cutoff. In our tests, runs on one structure settled in states up to 0.17 eV per atom apart, and volumes were up to 8% too small."}, "structure": {"cell": {"a": 9.877, "c": 12.161}, "sites": [["Ba", "2b", "1/3", "2/3", 0], ["Ba", "6c", 0.0776, 0.3291, 0.6819], ["Ge", "6c", 0.116, 0.4497, 0.3481], ["S", "6c", 0.0673, 0.7439, 0.9383], ["S", "6c", 0.0837, 0.4237, 0.1715], ["S", "6c", 0.1185, 0.6668, 0.4095], ["Cl", "2a", 0, 0, 0.2179], ["Cl", "2b", "1/3", "2/3", 0.7407]], "relaxed_in": "MS2", "starting_structure": "a measured one from the Crystallography Open Database", "before_relaxation": {"space_group": "P6_3", "cell": {"a": 9.82, "c": 12.054}, "sites": [["Ba", "2b", "1/3", "2/3", 0], ["Ba", "6c", 0.0785, 0.329, 0.6831], ["Ge", "6c", 0.1159, 0.4481, 0.3511], ["S", "6c", 0.0699, 0.7499, 0.9385], ["S", "6c", 0.0866, 0.4256, 0.173], ["S", "6c", 0.1166, 0.6652, 0.4149], ["Cl", "2a", 0, 0, 0.2071], ["Cl", "2b", "1/3", "2/3", 0.7396]]}}, "values": {"volume_Å3_per_atom": 28.54, "density_g_per_cm3": 3.64, "formation_energy_eV_per_atom": -1.543, "band_gap_eV": 3.24, "least_direct_gap_eV": 3.29, "magnetic_order": "none"}, "measured": ["Measured at an unlisted temperature: a = 9.820 Å and c = 12.054 Å (Liu et al., Dalton Transactions, 2017; COD 7041862). The relaxed volume is 2.1% larger. In the measured cell, the relaxed fractional coordinates put every atom within 0.15 Å of its measured place."], "notes_on_the_results": {"notes": ["Relaxed Ba₄Ge₃S₉Cl₂: space group P6_3, 36 atoms in the primitive cell, 28.54 Å³ per atom, 3.64 g/cm³", "Neighbours: Ba1 has 1 Cl at 3.15 Å and 6 S (3 at 3.17 and 3 at 3.21 Å). Ba2 has 2 Cl at 2.98 and 3.10 Å and 7 S at 3.21 to 3.97 Å [1 more S at 4.57 Å]. Ge has 4 S (1 at 2.16, 1 at 2.17 and 2 at 2.26 Å) [GeS₄ tetrahedron, angles 102 to 114°]. S1 has 1 Ge at 2.16 Å and 3 Ba (1 at 3.17, 1 at 3.21 and 1 at 3.60 Å). S2 has 1 Ge at 2.17 Å and 4 Ba at 3.21 to 3.59 Å. S3 has 2 Ge at 2.26 Å (111° apart) and 2 Ba at 3.39 and 3.97 Å. Cl1 has 3 Ba at 2.98 Å. Cl2 has 4 Ba (3 at 3.10 and 1 at 3.15 Å). The shortest Ge–Ge distance is 3.71 Å.", "Formation energy: −1.543 eV per atom, from bcc Ba (space group Im-3m), Ge (space group Fd-3m), orthorhombic S₈ (space group Fddd) and Cl₂ molecules.", "Magnetism: no moments survive from a start with parallel spins.", "Band gap (MS2): 3.24 eV, indirect, from M to Γ. The least direct gap is 3.29 eV, at Γ."]}, "run_times": {"this_calculation": ["The learned potential PET-MAD, first guess at the structure, which DFT may not use (36 atoms): 14 s on 4 vCPUs (AMD EPYC).", "VASP, MS2 single point, 2 runs (36 atoms): 11 min (2×2×2 k-mesh, spin-polarised, light settings) and 11 min (3×3×3 k-mesh) on 16 vCPUs (AMD EPYC).", "The learned potential PET-OMat, finite-difference Hessian to precondition DFT's relaxation (36 atoms): 12 s on 4 vCPUs (AMD EPYC).", "VASP, MS2 relaxation (36 atoms, 2×2×2 k-mesh, 3 steps): 24 min on 16 vCPUs (AMD EPYC).", "VASP, MS2 single point with band energies (36 atoms, 18 k-points, bands at 61 k-points): 76 min on 16 vCPUs (AMD EPYC).", "Together these used 33 vCPU-hours."]}}